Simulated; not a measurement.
{"formula": "Ta3SiC2", "space_group": "P6_3/mmc", "property": "surface energy and work function", "of": {"face": "(0 0 0 1)", "termination": "half a plane of Si, with Ta at 1.93 Å beneath it as cut"}, "method": {"name": "r²SCAN on a slab", "program": "dft", "known_error": "In our r²SCAN tests, work functions were 0.2 eV too low on average and up to 0.7 (37 faces of 16 crystals), and five elements' mean surface energies within 21% of measurement; compounds' are untested."}, "notes": ["The surface stress is rough: in our test on one face of a metal, it went from 0.8 to 1.9 N/m with the mesh and the thickness.", "The cut leaves half of one plane on each side, and a face that ends in a whole plane can have very different values.", "The cut breaks 34.8 Ta–Si (2.66 Å) bonds per nm², for the two new faces together.", "The slab is bare and stoichiometric. A learned potential (PET-OMat) chose its cut and starting positions, from which r²SCAN relaxed it. A reconstruction may have been missed, and no other thickness was tried.", "The values leave out spin–orbit coupling."], "structure": {"cell": {"a": 3.155, "c": 17.813}, "sites": [["Ta", "2a", 0, 0, 0], ["Ta", "4f", "1/3", "2/3", 0.1415], ["Si", "2b", 0, 0, 0.25], ["C", "4f", "1/3", "2/3", 0.5728]], "relaxed_in": "r²SCAN", "starting_structure": "a calculated one from the Open Quantum Materials Database", "slab": {"atoms": 24, "thickness_A": 17.8, "surface_cell": {"a": 3.15, "b": 5.46, "gamma": 90.0}}}, "values": {"surface_energy_J_per_m2": 2.35, "work_function_eV": 5.23, "tensile_surface_stress_averaged_over_directions_N_per_m": 3.9, "outer_atoms_move_out_from_slab_middle_A": {"Si": -0.04}}, "ground_state": {"method": "r²SCAN", "program": "dft", "energy_above_hull_meV_per_atom": 77, "magnetic_order": "none"}, "notes_on_the_results": {"notes": ["Another cut of this face gives 2.58 J/m², as the mean of its two sides."]}, "run_times": {"this_property": ["The learned potential PET-OMat, first guess at the structure, which DFT may not use (12 atoms): 7 s on 4 vCPUs (Intel Xeon).", "The learned potential PET-OMat, screening and relaxations of candidate slabs, 4 runs: from 32 s to 2.8 min (both of those: at most 112 atoms, 1 face) on 16 vCPUs, summing to 7.0 min.", "r²SCAN relaxation in a fixed cell (48 atoms, 36 k-points, cell with vacuum, 7 steps): 79 s on 16 vCPUs (AMD EPYC).", "r²SCAN single point (48 atoms, 72 k-points, cell with vacuum): 4 s on one H100 GPU.", "r²SCAN single point, 2 runs (12 atoms): 61 s (1,728 k-points) and 87 s (1,296 k-points) on 4 vCPUs (Intel Xeon 6975P-C).", "r²SCAN relaxation in a fixed cell, 3 runs (cell with vacuum): from 10 s (12 atoms, 144 k-points, 5 steps) to 91 s (48 atoms, 24 k-points, 7 steps) on 16 vCPUs (AMD EPYC), summing to 2.2 min.", "r²SCAN single point, 2 runs (12 atoms): 19 s (1,296 k-points) and 25 s (324 k-points, cell with vacuum) on 4 vCPUs (AMD EPYC).", "r²SCAN single point, 3 runs: from 25 s (24 atoms, 720 k-points) to 92 s (48 atoms, 54 k-points, cell with vacuum) on 16 vCPUs (AMD EPYC), summing to 2.5 min.", "Together these used 3.7 vCPU-hours and 4 s of an H100.", "These runs were for 4 cuts of its faces together."]}}